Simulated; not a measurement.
{"formula": "Ca4GeN4", "space_group": "P2_1/c", "property": "self-trapping of a carrier as a small polaron", "of": {"carrier": "electron"}, "method": {"name": "r²SCAN supercell at one k-point, searched from several distortions in PBEsol, with the carrier's self-interaction avoided by taking its energy from an orbital of the distorted, neutral cell and its forces from a run with a twentieth of it", "program": "VASP 6.6.1, with our DFT code for the permittivities", "known_error": "In 34 cases in oxides and halides, of which only three were free holes, it agreed with measurement on whether a carrier traps itself."}, "notes": ["A starting distortion around a single atom was calculated for Ca, and for no other element. A lower state may have been missed, since the starting structures covered three of the four sites of Ca.", "Only a few of the crystal's bonds and sites were distorted, so a trap elsewhere isn't ruled out.", "The remaining notes are on the crystal's structure and ground state.", "The gap in r²SCAN is typically 20 to 30% too narrow, by our tests."], "structure": {"cell": {"a": 9.232, "b": 6.027, "c": 11.107, "beta": 116.35}, "sites": [["Ca", "4e", 0.0476, 0.0766, 0.3793], ["Ca", "4e", 0.155, 0.0837, 0.1547], ["Ca", "4e", 0.3533, 0.656, 0.2303], ["Ca", "4e", 0.4222, 0.2443, 0.4557], ["Ge", "4e", 0.2304, 0.6405, 0.4473], ["N", "4e", 0.0884, 0.7466, 0.5144], ["N", "4e", 0.1643, 0.0846, 0.8135], ["N", "4e", 0.3024, 0.612, 0.8839], ["N", "4e", 0.4036, 0.5188, 0.6096]], "relaxed_in": "r²SCAN", "starting_structure": "a measured one from the Crystallography Open Database"}, "values": {"trapping_energy_eV": 0.0}, "ground_state": {"method": "r²SCAN", "program": "our DFT code", "energy_above_hull_meV_per_atom": 0, "magnetic_order": "none"}, "notes_on_the_results": {"notes": ["The supercell has 72 atoms, and its images lie 11.0 Å apart. In that cell, at one mean-value k-point, away from Γ, VASP relaxed four starting distortions with PBEsol, in which none bound the electron, and then the likeliest of them with r²SCAN. In r²SCAN, at that k-point, the undistorted cell's lowest empty orbital is 55% on Ca and 40% on N, counting only what lies within spheres about the atoms, which would miss much of it if it is s-like.", "No self-trapped electron was found. From the likeliest starting structure it spread too far to count as localised in both functionals, even when the forces that it exerts on the atoms were artificially increased. So the trapping energy is given as 0. A large polaron, wider than the cell, isn't ruled out."]}, "run_times": {"this_property": ["Our DFT code, r²SCAN single point (36 atoms, 16 k-points): 25 s on 4 vCPUs (Intel Xeon 6975P-C).", "Our DFT code, r²SCAN DFPT Γ-point phonons, permittivity and Born charges with their ground state (36 atoms, 36 k-points, further k-points of its own for the field's response): 10 s on one H100 GPU."]}}